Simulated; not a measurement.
{"formula": "Tl2(IO3)3", "space_group": "P-1", "property": "relaxed structure and formation energy", "method": {"name": "r²SCAN", "program": "our DFT code", "known_error": "On oxides and halides in our tests, it missed measured formation enthalpies by 0.07 eV per atom and volumes by 1% on average. Its competing phases and elements may have used any of our builds. Put on one zero, their energies agreed within 0.13 meV per atom in nine of ten, but about one magnetic run in fifty ended in another state."}, "notes": ["A learned potential took the relaxation's first steps, and DFT finished it. No distortion of lower symmetry was looked for, except any that an order of spins or orbitals brings, so the crystal may be unstable against one.", "The values with spin–orbit coupling rest on a further run, with no atom moved. All the others leave it out. In our tests on six compounds, our DFT code and VASP differed by 0.01 eV per atom on average in the coupling's effect on the formation energy.", "The hull is built from a list of measured and predicted phases of these elements, in the same method. Most of those were relaxed by a learned potential and then loosely by DFT, which in a few left the potential's cell as it was.", "Without spin–orbit coupling, which lowers free atoms of Tl, Pb, Bi and Po, the cohesive energy is too high.", "A label such as Tl1 counts that element's sites, in the structure's order.", "The formation energy is relative to hcp Tl, solid I₂ and O₂ molecules.", "Our list of phases has no other structure of this formula, so none was compared.", "The gap in r²SCAN is typically 20 to 30% too narrow, by our tests."], "values": {"formation_energy_eV_per_atom": -0.489, "energy_above_hull_meV_per_atom": 0, "cohesive_energy_eV_per_atom": 2.88, "band_gap_eV": 2.27, "gap_is_direct": false, "least_direct_gap_eV": 2.37, "density_g_per_cm3": 6.29, "volume_Å3_per_atom": 17.6, "magnetic_order": "none", "formation_energy_with_spin_orbit_eV_per_atom": -0.451, "band_gap_with_spin_orbit_eV": 2.26, "least_direct_gap_with_spin_orbit_eV": 2.36, "dimensions_of_bonding": 3, "is_polar": false, "nearest_neighbours_Å": {"I–O": 1.8, "Tl–O": 2.22}, "neighbours": {"Tl1": "8 O (2 at 2.80, 2 at 2.82 and 4 at 3.17 Å) [2 more O at 3.67 Å]", "Tl2": "6 O (2 at 2.22, 2 at 2.26 and 2 at 2.30 Å) [TlO₆ octahedron, angles 82 to 98°]", "Tl3": "6 O at 2.72 to 3.16 Å [2 more O at 3.27 to 3.30 Å]", "I1, I2 and I3": "3 O at 1.80 to 1.87 Å [IO₃ trigonal pyramid]", "O1 and O2": "1 I at 1.80 to 1.81 Å and 1 Tl at 2.80 to 2.90 Å (I–O–Tl 111 to 116°)", "O3 and O8": "1 I at 1.85 to 1.87 Å and 2 Tl (1 at 2.26 to 2.30 and 1 at 3.17 Å)", "O4, O5 and O7": "1 I at 1.81 to 1.82 Å and 2 Tl at 2.72 to 3.16 Å", "O6": "1 I at 1.84 Å", "O9": "1 I at 1.85 Å and 1 Tl at 2.22 Å (I–O–Tl 139°)"}, "shortest_distances_of_other_pairs_Å": {"Tl–Tl": 3.75}, "lowest_mixture_of_other_formulas": [{"formula": "TlIO3", "space_group": "R3m", "share_of_atoms": 0.536, "formation_energy_eV_per_atom": -0.559, "structure_is_from": "the Materials Project"}, {"formula": "Tl(IO3)3", "space_group": "R-3", "share_of_atoms": 0.464, "formation_energy_eV_per_atom": -0.376, "structure_is_from": "the Materials Project"}], "energy_above_that_mixture_meV_per_atom": -15}, "structure": {"cell": {"a": 7.129, "b": 7.147, "c": 10.664, "alpha": 87.61, "beta": 72.51, "gamma": 72.22}, "sites": [["Tl", "1a", 0, 0, 0], ["Tl", "1e", 0.5, 0.5, 0], ["Tl", "2i", 0.1652, 0.0381, 0.5979], ["I", "2i", 0.034, 0.5246, 0.8108], ["I", "2i", 0.4129, 0.4474, 0.3686], ["I", "2i", 0.4463, 0.9645, 0.1926], ["O", "2i", 0.0426, 0.5487, 0.3213], ["O", "2i", 0.081, 0.2112, 0.1817], ["O", "2i", 0.1577, 0.5466, 0.0491], ["O", "2i", 0.2859, 0.1461, 0.8118], ["O", "2i", 0.3219, 0.8375, 0.326], ["O", "2i", 0.3384, 0.5608, 0.61], ["O", "2i", 0.4145, 0.1987, 0.4112], ["O", "2i", 0.4335, 0.827, 0.0536], ["O", "2i", 0.4665, 0.6195, 0.8097]], "relaxed_in": "r²SCAN", "before_relaxation": {"source": "a calculated one from the Materials Project", "space_group": "P-1", "cell": {"a": 7.097, "b": 7.12, "c": 10.615, "alpha": 87.49, "beta": 72.58, "gamma": 72.02}, "sites": [["Tl", "1a", 0, 0, 0], ["Tl", "1e", 0.5, 0.5, 0], ["Tl", "2i", 0.1634, 0.0371, 0.5978], ["I", "2i", 0.0368, 0.5245, 0.81], ["I", "2i", 0.4104, 0.4491, 0.3699], ["I", "2i", 0.4466, 0.9669, 0.1919], ["O", "2i", 0.0418, 0.5486, 0.322], ["O", "2i", 0.0801, 0.2103, 0.1836], ["O", "2i", 0.156, 0.546, 0.0497], ["O", "2i", 0.2847, 0.1464, 0.8119], ["O", "2i", 0.3222, 0.8376, 0.3247], ["O", "2i", 0.339, 0.5598, 0.609], ["O", "2i", 0.4144, 0.199, 0.4119], ["O", "2i", 0.4347, 0.8288, 0.0524], ["O", "2i", 0.4662, 0.6189, 0.8087]]}}, "notes_on_the_results": {"notes": ["Through its 8 O, Tl1 shares edges with 2 Tl, and corners with 2 Tl and 8 I. Through its 6 O, Tl2 shares edges with 2 Tl, and corners with 6 I. Through its 6 O, Tl3 shares edges with 2 Tl, and corners with 1 Tl (Tl–O–Tl 92°) and 6 I. Through its 3 O, I1 shares corners with 4 Tl. Through its 3 O, I2 shares corners with 3 Tl. Through its 3 O, I3 shares corners with 6 Tl.", "The relaxed crystal is itself among the listed phases, one from the Materials Project, and the Materials Project or the COD lists a sample in its space group.", "No moments survive from a start with parallel spins.", "The band gap is indirect, from the zone-boundary point k = (0, 0, 0.5) to a point near k = (0.26, −0.23, 0.53). The least direct gap lies at a point near k = (0.14, −0.12, 0.5). Here k is in the reciprocal axes of the conventional cell."]}, "run_times": {"relaxation_and_ground_state": ["The learned potential PET-MAD, first guess at the structure, which DFT may not use (28 atoms): 13 s on 4 vCPUs (AMD EPYC).", "Our DFT code, r²SCAN single point (28 atoms, 24 k-points, spin-polarised): 30 s on 16 vCPUs (AMD EPYC).", "Our DFT code, r²SCAN single point (28 atoms, 18 k-points): 30 s on 4 vCPUs (AMD EPYC).", "Our DFT code, r²SCAN relaxation, 2 runs (28 atoms): 25 s (90 k-points, 2 steps) and 39 s (24 k-points, 11 steps) on 16 vCPUs (AMD EPYC).", "Our DFT code, r²SCAN single point with band energies, 3 runs (28 atoms, 24 k-points): from 21 s (bands at 68 k-points) to 28 s (bands at 91 k-points) on 16 vCPUs (AMD EPYC), summing to 71 s.", "Our DFT code, r²SCAN+SOC single point with band energies (28 atoms, 18 k-points, bands at 14 k-points): 35 s on 16 vCPUs (AMD EPYC).", "Together these used 56 vCPU-minutes."]}}